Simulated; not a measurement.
{"formula": "ScPdGa", "space_group": "P6_3/mmc", "property": "optical response and colour of a metal", "method": {"name": "r²SCAN", "program": "dft", "known_error": "In our tests on 21 metals, its reflectance near 633 nm missed the measured one by 4 percentage points in the median, but by 19 to 28 in copper, TiN and AuAl₂, and in an earlier test by 38 in VN."}, "notes": ["The spectrum is that of independent particles, without local fields or spin–orbit coupling. The free electrons' damping isn't calculated, but taken as 0.1 eV. The transitions between bands are smeared by 0.1 eV, and their lifetimes, which would smooth peaks and dips, are left out.", "A reflectance is a flat surface's at normal incidence, and the colour is that of its mirror reflection in daylight. They and ε are means over polarisations. The film is free-standing and has that mean ε, and the sunlight is AM1.5G. The sphere is far smaller than the wavelength, and a value for a range is a mean over photon energy. The dip is the lowest clear local minimum from 390 to 750 nm, and its place is only rough.", "The lowest plasmon is taken as the first energy at which ε₁ rises through zero with an ε₂ under 2, or under 5 if that zero is sharp. The strongest peak of energy loss can lie far higher. Over 8 eV ε₁ often grazes zero, so the plasmon can be many eV wide, and another zero could have counted. Its energy hasn't been tested against measurement."], "caution": "The crystal's structure or ground state is in some doubt; see the notes after the results.", "structure": {"cell": {"a": 4.4, "c": 6.117}, "sites": [["Sc", "2a", 0, 0, 0], ["Pd", "2c", "1/3", "2/3", 0.25], ["Ga", "2d", "1/3", "2/3", 0.75]], "relaxed_in": "r²SCAN", "starting_structure": "a calculated one from the Open Quantum Materials Database"}, "values": {"unscreened_plasma_energy_of_free_electrons_eV": 5.17, "least_unscreened_plasma_energy_over_polarisations_eV": 4.55, "polarisation_of_plasmon_and_onset": "along c", "lowest_plasmon_eV": 13.47, "interband_onset_eV": null, "reflectance_percent": {"450 nm": 44, "550 nm": 48, "633 nm": 52, "650 nm": 52}, "permittivity_at_633_nm": {"ε1": -2.2, "ε2": 16}, "dip_in_reflectance": {"wavelength_nm": 470, "reflectance_percent": 42}, "interband_ε2": {"0.5 eV": 50, "0.75 eV": 26, "1 eV": 20, "1.25 eV": 16, "1.5 eV": 14, "2 eV": 15, "3 eV": 11, "5 eV": 11}, "plasmonic_quality_−ε1/ε2_at_633_nm": 0.14, "colour_CIELAB": {"L*": 75, "a*": 4, "b*": 5, "C*": 6}, "sunlight_absorbed_by_an_opaque_piece_percent": 43, "daylight_through_a_10_nm_film_percent": 33, "width_of_hyperbolic_range_eV": 0.0, "absorption_of_a_small_sphere_in_water_um2_per_um3": {"400 to 700 nm": 18, "700 to 1350 nm": 7.8}, "mean_interband_ε2_from_800_to_2500_nm": 22}, "ground_state": {"method": "r²SCAN", "program": "dft", "energy_above_hull_meV_per_atom": 7, "magnetic_order": "none"}, "notes_on_the_results": {"notes": ["The free electrons' plasma energy is 5.17 eV (4.6 across c and 6.2 along c). The plasmon is given for light polarised along c, where the crystal conducts best. That polarisation's ε₁ first rises through zero at 1.50 eV, but with an ε₂ of 13 that is too damped to count as a plasmon. The lowest zero that is sharp, or has little loss, is the plasmon at 13.47 eV.", "For light polarised along c, the ε₂ of the transitions between bands is already over 1 at 0.3 eV, the lowest energy that is looked at, so no onset is given. A clear window, in which it stays under 1 just above the plasmon, is looked for only where the plasmon lies under 5 eV.", "At 633 nm, by axis, ε is −0.42 + 13i across c and −5.9 + 23i along c. Depending on the polarisation, it reflects 48% across c and 61% along c, a contrast of 13 points.", "The absorption of a small sphere of it in water has no strong, clear peak between 0.5 and 5 eV, but rises to 55 μm² per μm³ by 5 eV. The sphere's plasmon needs ε₁ near −3.5 and a small ε₂.", "From 2.26 eV to 3.71 eV, ε₁ is negative for one polarisation and positive for another, and that is the widest of several such stretches. But to count as hyperbolic it has to be larger in size than ε₂ in both, and no such range is 0.05 eV wide. Within that stretch it comes nearest at 2.68 eV, where ε is 5.0 + 9.3i across c and −5.8 + 12i along c.", "The remaining notes are on the crystal's structure and ground state.", "The crystal lies 7 meV per atom above another structure of this formula, one from the Materials Project in space group Pnma."]}, "run_times": {"this_property": ["r²SCAN single point with independent-particle optics (6 atoms, 700 k-points, 95 bands, k·p interpolation between the k-points): 39 s on 4 vCPUs (AMD EPYC)."]}}